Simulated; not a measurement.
{"formula": "V5WRu4", "space_group": "P4/mmm", "property": "plasma frequency and Fermi velocity", "method": {"name": "r²SCAN", "program": "The DFT code and BoltzTraP2 26.3.1", "known_error": "In our tests on 28 metals, its plasma frequencies missed the measured ones by 13% in the median and were mostly too high, most of all in the magnets Fe and FeSn, at 1.7 and 2.6 times the measured."}, "notes": ["BoltzTraP2 interpolated the bands from 2480 irreducible k-points. The sums over the Fermi surface are at 300 K, without spin–orbit coupling. The plasma frequency is Drude's, unscreened. All electrons are taken to have one mean free path λ, which isn't calculated. Correlations that make electrons heavier are left out.", "These are the figures of the magnetic order that is given, and can change much with that order.", "The remaining notes are on the crystal's structure and ground state.", "r²SCAN can give a metal moments that are too large, or that the real one lacks, and can choose the wrong order."], "values": {"plasma_frequency_eV": 4.69, "rms_fermi_velocity_1e5_m_per_s": 3.63, "resistivity_times_mean_free_path_1e-16_ohm_m2": 8.99, "lowest_plasma_frequency_eV": 4.01, "highest_plasma_frequency_eV": 4.99, "resistivity_times_mean_free_path_along_best_axis_1e-16_ohm_m2": 7.92, "resistivity_times_mean_free_path_along_worst_axis_1e-16_ohm_m2": 12.3, "spin_polarisation_of_current_percent": 29}, "structure": {"cell": {"a": 3.007, "c": 15.057}, "sites": [["V", "1a", 0, 0, 0], ["V", "2g", 0, 0, 0.1986], ["V", "2g", 0, 0, 0.3991], ["W", "1d", 0.5, 0.5, 0.5], ["Ru", "2h", 0.5, 0.5, 0.0986], ["Ru", "2h", 0.5, 0.5, 0.2976]], "relaxed_in": "r²SCAN", "starting_structure": "a calculated one from the Alexandria database"}, "ground_state": {"method": "r²SCAN", "program": "dft", "energy_above_hull_meV_per_atom": 26, "magnetic_order": "ferromagnetic"}, "notes_on_the_results": {"notes": ["The plasma frequency is 4.99 eV in the ab plane and 4.01 along c, with a root mean square of 4.69.", "The resistivity times λ is 7.92 × 10⁻¹⁶ Ω m² in the ab plane and 12.3 along c, with a harmonic mean of 8.99.", "The mean plasma frequency is 3.77 eV for the majority spin and 2.79 eV for the minority spin, which add in squares. In these sums the two spins have 0.71 and 0.16 states per eV and atom, with root-mean-square velocities of 3.23 and 5.09 × 10⁵ m/s. With one relaxation time, the current's spin polarisation is 29%, in favour of the majority spin."]}, "run_times": {"this_property": ["r²SCAN single point with band energies, 14 runs (10 atoms, 784 k-points, spin-polarised): from 19 s (bands at 70 k-points) to 57 s (bands at 496 k-points) on 16 vCPUs, summing to 8.9 min.", "BoltzTraP2, band interpolation and Boltzmann transport, 5 runs (10 atoms): from 8 s (26 bands, 70 irreducible k-points) to 64 s (26 bands, 2,480 irreducible k-points) on 4 vCPUs (AMD EPYC), summing to 1.8 min.", "Together these used 2.5 vCPU-hours."]}}